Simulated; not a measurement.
{"formula": "Mg2GaAs", "space_group": "Cm", "property": "plasma frequency and Fermi velocity", "method": {"name": "r²SCAN", "program": "The DFT code and BoltzTraP2 26.3.1", "known_error": "In our tests on 28 metals, its plasma frequencies missed the measured ones by 13% in the median and were mostly too high, most of all in the magnets Fe and FeSn, at 1.7 and 2.6 times the measured."}, "notes": ["BoltzTraP2 interpolated the bands from 345 irreducible k-points. The sums over the Fermi surface are at 300 K, without spin–orbit coupling. The plasma frequency is Drude's, unscreened. All electrons are taken to have one mean free path λ, which isn't calculated. Correlations that make electrons heavier are left out."], "caution": "The crystal's structure or ground state is in some doubt; see the notes after the results.", "structure": {"cell": {"a": 7.334, "b": 4.262, "c": 11.444, "beta": 103.81}, "sites": [["Mg", "2a", 0, 0, 0], ["Mg", "2a", 0.1515, 0, 0.6011], ["Mg", "2a", 0.4076, 0, 0.2109], ["Mg", "2a", 0.5978, 0, 0.8269], ["Ga", "2a", 0.4194, 0, 0.4492], ["Ga", "2a", 0.7448, 0, 0.4321], ["As", "2a", 0.6982, 0, 0.086], ["As", "2a", 0.9071, 0, 0.7584]], "relaxed_in": "r²SCAN", "starting_structure": "a calculated one from the Alexandria database"}, "values": {"plasma_frequency_eV": 2.16, "rms_fermi_velocity_1e5_m_per_s": 6.29, "resistivity_times_mean_free_path_1e-16_ohm_m2": 70.0, "lowest_plasma_frequency_eV": 1.27, "highest_plasma_frequency_eV": 2.8, "resistivity_times_mean_free_path_along_best_axis_1e-16_ohm_m2": 44.3, "resistivity_times_mean_free_path_along_worst_axis_1e-16_ohm_m2": 186}, "ground_state": {"method": "r²SCAN", "program": "dft", "energy_above_hull_meV_per_atom": 89, "magnetic_order": "none"}, "notes_on_the_results": {"notes": ["The plasma frequency is 2.80 eV at 3° from a, 2.14 along b and 1.27 at 3° from the normal to the ab plane, with a root mean square of 2.16. On their own k-mesh, these sums have 0.098 states per eV and atom at the Fermi level.", "The resistivity times λ is 44.3 × 10⁻¹⁶ Ω m² at 4° from a, 66.9 along b and 186 at 4° from the normal to the ab plane, with a harmonic mean of 70.0.", "The remaining notes are on the crystal's structure and ground state.", "The crystal's relaxation moved far from the starting structure."]}, "run_times": {"this_property": ["r²SCAN single point with band energies, 3 runs (8 atoms, 243 k-points): from 12 s (bands at 345 k-points) to 27 s (bands at 320 k-points) on 16 vCPUs (AMD EPYC), summing to 53 s.", "BoltzTraP2, band interpolation and Boltzmann transport, 2 runs (8 atoms, 3 bands): 4 s (138 irreducible k-points) and 4 s (345 irreducible k-points) on 4 vCPUs (AMD EPYC).", "Together these used 15 vCPU-minutes."]}}